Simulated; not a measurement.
{"formula": "BaYAgSe2S", "space_group": "Cmcm", "property": "Seebeck coefficient against doping and temperature", "of": {"carriers": "electrons"}, "method": {"name": "Boltzmann equation at a constant relaxation time, on r²SCAN's bands with spin–orbit coupling and without rVV10", "program": "The DFT code and BoltzTraP2 26.3.1", "known_error": "In our only tests with gaps over 1 eV in r²SCAN, on three oxides and TiCoSb, whose gaps reach 2.2 eV, it fell short of all 14 measured coefficients, typically by a third. Our checks add no k-points between the lines that a note describes, so a value can occasionally be off by several times what they show, above all where many bands cross near an edge, as in a supercell."}, "notes": ["Each mass is that of one parabolic band with as many electrons and the same conductivity or Seebeck coefficient.", "The values without an axis are for grains of all orientations side by side.", "While one sign of carrier conducts, the coefficient depends on how the relaxation time changes with energy, and not on its length. The second set of values has scattering in proportion to the density of states, which in doped crystals missed measurements by more, nearly always falling short, and sometimes had the wrong sign.", "The highest power factor is sought among the dopings of 10¹⁷ to 10²¹ per cm³ that give the coefficient the carriers' own sign, and leave the Fermi level within 0.5 eV of the gap.", "Doping only moves the Fermi level in the static crystal's bands, which is crude at 10²¹ per cm³. Phonon drag and polarons are left out, and whether the crystal can be so doped or so heated isn't calculated.", "The remaining notes are on the crystal's structure and ground state.", "r²SCAN+rVV10 puts Cu's and Ag's filled d levels too high, so such a compound's gap is typically 0.6 to 1.1 eV too narrow, and can close."], "values": {"net_doping_per_cm3": [1e+18, 1e+19, 1e+20, 1e+21], "seebeck_coefficient_microvolt_per_K": {"300 K": [-441, -248, -91, -25], "600 K": [-535, -338, -158, -48], "900 K": [-592, -394, -206, -69]}, "seebeck_coefficient_with_scattering_by_density_of_states_microvolt_per_K": {"300 K": [-394, -203, -59, -6], "600 K": [-482, -287, -112, -16], "900 K": [-534, -338, -152, -30]}, "seebeck_coefficient_by_axis_microvolt_per_K": {"a": {"300 K": [-444, -250, -93, -28], "600 K": [-539, -343, -162, -56], "900 K": [-598, -401, -214, -80]}, "b": {"300 K": [-441, -248, -90, -17], "600 K": [-533, -337, -156, -31], "900 K": [-586, -389, -199, -45]}, "c": {"300 K": [-436, -243, -84, -23], "600 K": [-525, -328, -147, -41], "900 K": [-578, -380, -192, -56]}}, "conductivity_over_relaxation_time_1e18_per_ohm_m_s": {"300 K": [0.045, 0.45, 4.3, 36], "600 K": [0.043, 0.43, 4.2, 35], "900 K": [0.042, 0.42, 4.1, 34]}, "conductivity_over_relaxation_time_by_axis_1e18_per_ohm_m_s": {"a": {"300 K": [0.072, 0.71, 7.1, 66], "600 K": [0.071, 0.71, 7.0, 66], "900 K": [0.07, 0.7, 6.9, 66]}, "b": {"300 K": [0.035, 0.35, 3.4, 25], "600 K": [0.034, 0.34, 3.3, 24], "900 K": [0.032, 0.32, 3.1, 22]}, "c": {"300 K": [0.028, 0.28, 2.5, 16], "600 K": [0.025, 0.25, 2.3, 16], "900 K": [0.023, 0.23, 2.2, 15]}}, "undoped_seebeck_coefficient_microvolt_per_K": {"900 K": -216}, "undoped_seebeck_coefficient_with_scattering_by_density_of_states_microvolt_per_K": {"900 K": -472}, "undoped_seebeck_coefficient_by_axis_microvolt_per_K": {"a": {"900 K": -332}, "b": {"900 K": -72}, "c": {"900 K": -122}}, "undoped_conductivity_over_relaxation_time_1e18_per_ohm_m_s": {"900 K": 0.00017}, "undoped_conductivity_over_relaxation_time_by_axis_1e18_per_ohm_m_s": {"a": {"900 K": 0.00027}, "b": {"900 K": 0.00015}, "c": {"900 K": 0.0001}}, "undoped_carriers_of_each_sign_per_cm3": {"900 K": 2500000000000000.0}, "fermi_level_above_the_conduction_band_bottom_eV": {"300 K": [-0.07, 0.0, 0.11, 0.46], "600 K": [-0.19, -0.07, 0.09, 0.45], "900 K": [-0.34, -0.16, 0.05, 0.44]}, "conductivity_mass_in_electron_masses": {"300 K": [0.63, 0.63, 0.65, 0.79], "600 K": [0.65, 0.65, 0.67, 0.8], "900 K": [0.68, 0.68, 0.69, 0.82]}, "seebeck_mass_in_electron_masses": {"300 K": [0.67, 0.67, 0.69, 0.82], "600 K": [0.69, 0.69, 0.71, 0.81], "900 K": [0.71, 0.71, 0.73, 0.79]}, "highest_power_factor_over_relaxation_time_1e10_W_per_m_K2_s": {"300 K": 3.7, "600 K": 11, "900 K": 20}, "doping_at_that_power_factor_per_cm3": {"300 K": 5e+19, "600 K": 2e+20, "900 K": 3e+20}, "seebeck_coefficient_at_that_power_factor_microvolt_per_K": {"300 K": -130, "600 K": -123, "900 K": -128}, "gap_of_these_bands_eV": 1.64}, "structure": {"cell": {"a": 4.218, "b": 13.945, "c": 10.44}, "sites": [["Ag", "4c", 0, 0.4714, 0.25], ["Ba", "4c", 0, 0.7413, 0.25], ["Y", "4a", 0, 0, 0], ["Se", "8f", 0, 0.361, 0.0488], ["S", "4c", 0, 0.0733, 0.25]], "relaxed_in": "r²SCAN+rVV10", "starting_structure": "a calculated one from the Open Quantum Materials Database"}, "ground_state": {"method": "r²SCAN+rVV10", "program": "dft", "energy_above_hull_meV_per_atom": 0, "magnetic_order": "none"}, "notes_on_the_results": {"notes": ["The bands have a gap of 1.64 eV, against a gap of 1.69 eV without spin–orbit coupling.", "Within 0.3 eV of their bottom, the conduction bands have minima at the zone-boundary point k = (0, 1, 0) (one valley). Here k is in the reciprocal axes of the conventional cell. Valleys with a barrier of under 15 meV between them count as one. Where two bands cross, the interpolation can make the crossing look like a valley.", "The sums count the calculated bands' states within 1.2 eV of the band edges, with BoltzTraP2's limit on the Fermi function's argument (fd._FD_XMAX) set to 60. For the second set, our script finds the mean squared velocity at each energy in bins of 0.005 meV, on up to eight randomly shifted k-meshes.", "BoltzTraP2 interpolated the bands from 341 k-points that symmetry leaves distinct, and misses further points near the edges by about 1 meV. The crystal's lattice planes lie up to 10.4 Å apart, so each k-point near a band edge was put on a line of 12 across the zone, at right angles to those planes. As a check, the sums were repeated with lines of half as many, and with a Fourier series that is smoother from one line to the next, each time with other random shifts. That changes the given tables of Seebeck coefficients and conductivities by 5% or less, with a coefficient's size taken as at least 86 μV/K and at most 500.", "The undoped values hang on the gap, and the coefficient above all on the assumption that electrons and holes have the same relaxation time. At 900 K they hold only for a perfect crystal, since a real one's defects can outnumber so few carriers. At 300 and 600 K so few carriers cross the gap that they aren't given."]}, "run_times": {"this_property": ["r²SCAN single point, 2 runs (12 atoms): 11 s (48 k-points) and 18 s (144 k-points) on 4 vCPUs (AMD EPYC).", "r²SCAN single point with band energies, 2 runs (12 atoms, 48 k-points): 13 s (bands at 8 k-points) and 21 s (bands at 52 k-points) on 4 vCPUs (AMD EPYC).", "r²SCAN+SOC single point with band energies, 3 runs (12 atoms, 48 k-points): from 25 s (bands at 34 k-points) to 44 s (bands at 89 k-points) on 16 vCPUs (AMD EPYC), summing to 1.7 min.", "r²SCAN+SOC single point with band energies (12 atoms, 48 k-points, bands at 193 k-points): 1.8 min on 16 vCPUs (Intel Xeon).", "BoltzTraP2, band interpolation and Boltzmann transport, 3 runs (12 atoms, 10 bands): from 10 s (239 irreducible k-points) to 13 s (341 irreducible k-points) on 4 vCPUs (AMD EPYC), summing to 34 s.", "BoltzTraP2, band interpolation and search for valleys (12 atoms, 10 bands, 154 irreducible k-points): 2 s on 4 vCPUs (AMD EPYC).", "Together these used 62 vCPU-minutes."]}}